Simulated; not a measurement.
{"formula": "BaMgIn2", "space_group": "R-3m", "property": "optical response and colour of a metal", "method": {"name": "r²SCAN", "program": "dft", "known_error": "In our tests on 21 metals, its reflectance near 633 nm missed the measured one by 4 percentage points in the median, but by 19 to 28 in copper, TiN and AuAl₂, and in an earlier test by 38 in VN."}, "notes": ["The spectrum is that of independent particles, without local fields or spin–orbit coupling. The free electrons' damping isn't calculated, but taken as 0.1 eV. The transitions between bands are smeared by 0.1 eV, and their lifetimes, which would smooth peaks and dips, are left out.", "A reflectance is a flat surface's at normal incidence, and the colour is that of its mirror reflection in daylight. They and ε are means over polarisations. The film is free-standing and has that mean ε, and the sunlight is AM1.5G. The sphere is far smaller than the wavelength, and a value for a range is a mean over photon energy. The dip is the lowest clear local minimum from 390 to 750 nm, and its place is only rough.", "The lowest plasmon is taken as the first energy at which ε₁ rises through zero with an ε₂ under 2, or under 5 if that zero is sharp. The strongest peak of energy loss can lie far higher. Over 8 eV ε₁ often grazes zero, so the plasmon can be many eV wide, and another zero could have counted. Its energy hasn't been tested against measurement."], "structure": {"cell": {"a": 4.92, "c": 18.821}, "sites": [["Ba", "3a", 0, 0, 0], ["Mg", "3b", 0, 0, 0.5], ["In", "6c", 0, 0, 0.2115]], "relaxed_in": "r²SCAN", "starting_structure": "a calculated one from the Alexandria database"}, "values": {"unscreened_plasma_energy_of_free_electrons_eV": 3.14, "least_unscreened_plasma_energy_over_polarisations_eV": 2.78, "polarisation_of_plasmon_and_onset": "across c", "lowest_plasmon_eV": 9.73, "interband_onset_eV": null, "reflectance_percent": {"450 nm": 59, "550 nm": 49, "633 nm": 56, "650 nm": 57}, "permittivity_at_633_nm": {"ε1": -5.3, "ε2": 15}, "dip_in_reflectance": {"wavelength_nm": 560, "reflectance_percent": 48}, "interband_ε2": {"0.5 eV": 23, "0.75 eV": 34, "1 eV": 30, "1.25 eV": 33, "1.5 eV": 27, "2 eV": 14, "3 eV": 10, "5 eV": 3.6}, "plasmonic_quality_−ε1/ε2_at_633_nm": 0.35, "colour_CIELAB": {"L*": 77, "a*": 4, "b*": -7, "C*": 8}, "sunlight_absorbed_by_an_opaque_piece_percent": 44, "daylight_through_a_10_nm_film_percent": 29, "width_of_hyperbolic_range_eV": 0.0, "absorption_of_a_small_sphere_in_water_um2_per_um3": {"400 to 700 nm": 15, "700 to 1350 nm": 5.3}, "mean_interband_ε2_from_800_to_2500_nm": 31}, "ground_state": {"method": "r²SCAN", "program": "dft", "energy_above_hull_meV_per_atom": 82, "magnetic_order": "none"}, "notes_on_the_results": {"notes": ["The free electrons' plasma energy is 3.14 eV (3.3 across c and 2.8 along c). The plasmon is given for light polarised across c, where the crystal conducts best. That polarisation's ε₁ first rises through zero at 0.48 eV, but with an ε₂ of 35 that is too damped to count as a plasmon. The lowest zero that is sharp, or has little loss, is the plasmon at 9.73 eV.", "Up to 8 eV, the mean ε₂ of the transitions between bands has a local peak of 35 at 0.7 eV. For light polarised across c, the ε₂ of the transitions between bands is already over 1 at 0.3 eV, the lowest energy that is looked at, so no onset is given. A clear window, in which it stays under 1 just above the plasmon, is looked for only where the plasmon lies under 5 eV.", "At 633 nm, by axis, ε is −11 + 18i across c and 5.9 + 10i along c. Depending on the polarisation, it reflects 66% across c and 37% along c, a contrast of 29 points.", "Between 0.5 and 5 eV, a small sphere of it in water absorbs with its most prominent peak at 2.12 eV, where its cross-section for each volume is 14 μm² per μm³ and ε is −5.3 + 15i for the polarisation that absorbs most. By 5 eV that cross-section has risen further, to 148. The sphere's plasmon needs ε₁ near −3.5 and a small ε₂.", "From 1.34 eV to 3.44 eV, ε₁ is negative for one polarisation and positive for another, and that is the widest of several such stretches. But to count as hyperbolic it has to be larger in size than ε₂ in both, and no such range is 0.05 eV wide. Within that stretch it comes nearest at 2.55 eV, where ε is −10 + 16i across c and 8.1 + 13i along c."]}, "run_times": {"this_property": ["r²SCAN single point with independent-particle optics (4 atoms, 500 k-points, 65 bands, k·p interpolation between the k-points): 31 s on 4 vCPUs (AMD EPYC)."]}}